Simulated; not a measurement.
{"formula": "Ag3NbF8", "space_group": "C222", "property": "electric field gradients and quadrupole couplings", "method": {"name": "r²SCAN+rVV10", "program": "dft", "known_error": "In our tests on 74 crystals, 83 quadrupole couplings of various elements lay typically 10% from the measured ones, and within 25% four times in five, though small ones can be far off."}, "notes": ["The gradients are for atoms at rest. Vzz is the tensor's principal value of largest size. A coupling is the size of eQVzz/h, for the isotope's tabulated quadrupole moment Q (Stone, IAEA, INDC(NDS)-0833, 2021). A site's number counts its element's sites in the structure's order.", "The remaining notes are on the crystal's structure and ground state.", "r²SCAN+rVV10 puts Cu's and Ag's filled d levels too high, so such a compound's gap is typically 1 to 2 eV too narrow, and can close."], "caution": "The crystal's structure or ground state is in some doubt; see the notes after the results.", "structure": {"cell": {"a": 5.571, "b": 10.336, "c": 7.751}, "sites": [["Ag", "2a", 0, 0, 0], ["Ag", "4k", 0.25, 0.25, 0.7786], ["Nb", "2d", 0, 0, 0.5], ["F", "4g", 0, 0.2019, 0], ["F", "4h", 0, 0.1861, 0.5], ["F", "8l", 0.2392, 0.0131, 0.6741]], "relaxed_in": "r²SCAN+rVV10", "starting_structure": "a calculated one from the Alexandria database"}, "values": {"sites": {"Ag1": {"Vzz_1e21_V_per_m2": -16.5, "asymmetry": 0.19}, "Ag2": {"Vzz_1e21_V_per_m2": 7.3, "asymmetry": 0.39}, "Nb": {"Vzz_1e21_V_per_m2": 2.55, "asymmetry": 0.47, "Vzz_axis": "along b (towards a neighbouring F)", "isotope": "93Nb", "quadrupole_coupling_size_MHz": 19.7, "highest_NQR_line_MHz": 3.22}, "F1": {"Vzz_1e21_V_per_m2": -9.08, "asymmetry": 0.05}, "F2": {"Vzz_1e21_V_per_m2": 2.99, "asymmetry": 0.75}, "F3": {"Vzz_1e21_V_per_m2": 2.62, "asymmetry": 0.61}}}, "ground_state": {"method": "r²SCAN+rVV10", "program": "dft", "energy_above_hull_meV_per_atom": 144, "magnetic_order": "none"}, "notes_on_the_results": {"notes": ["By Löwdin's projections, Nb's d orbitals hold 2.68 electrons, and dxy + dx²−y² − (dxz + dyz)/2 − dz² is +0.02, with z along the axis of Vzz. These counts move charge from anions to cations, so they compare only between sites with like neighbours, and to about 0.03 electron. A positive imbalance makes Vzz more positive, but uneven p orbitals, which aren't counted, often outweigh it.", "The remaining notes are on the crystal's structure and ground state.", "Started from a learned potential's guess instead, DFT relaxes the crystal into another form, with space group C222 and 16.50 Å³ per atom, which is 9 meV per atom lower, and which the energy above the hull doesn't count."]}, "run_times": {"this_property": ["r²SCAN+rVV10 single point with electric field gradients (12 atoms, 180 k-points): 30 s on 4 vCPUs (AMD EPYC).", "r²SCAN+rVV10 single point (12 atoms, 180 k-points): 37 s on 4 vCPUs (AMD EPYC).", "Together these used 4.5 vCPU-minutes."]}}